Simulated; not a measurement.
{"formula": "RaCaMgP2", "space_group": "Cmc2_1", "property": "electric field gradients and quadrupole couplings", "method": {"name": "r²SCAN+rVV10", "program": "dft", "known_error": "In our tests on 74 crystals, 83 quadrupole couplings of various elements lay typically 10% from the measured ones, and within 25% four times in five, though small ones can be far off."}, "notes": ["The gradients are for atoms at rest. Vzz is the tensor's principal value of largest size. A coupling is the size of eQVzz/h, for the isotope's tabulated quadrupole moment Q (Stone, IAEA, INDC(NDS)-0833, 2021). A site's number counts its element's sites in the structure's order.", "We haven't compared a gradient at Ra with measurement, so the known error doesn't cover it.", "The values leave out spin–orbit coupling.", "The remaining notes are on the crystal's structure and ground state.", "Nearly all the compounds of Ra from which the hull is built are copies of like elements' compounds, so a missing competing phase is likelier than usual."], "caution": "Some of these results are doubtful; see the notes after them.", "values": {"sites": {"Ra": {"Vzz_1e21_V_per_m2": -17.6, "asymmetry": 0.41}, "Ca": {"Vzz_1e21_V_per_m2": 1.93, "asymmetry": 0.36, "isotope": "43Ca", "quadrupole_coupling_size_MHz": 1.9, "highest_NQR_line_MHz": 0.402}, "Mg": {"Vzz_1e21_V_per_m2": 0.94, "asymmetry": 1.0, "isotope": "25Mg", "quadrupole_coupling_size_MHz": 4.53, "highest_NQR_line_MHz": 1.2}, "P1": {"Vzz_1e21_V_per_m2": -1.84, "asymmetry": 0.6}, "P2": {"Vzz_1e21_V_per_m2": 2.11, "asymmetry": 0.37}}}, "structure": {"cell": {"a": 4.375, "b": 17.716, "c": 6.992}, "sites": [["Ra", "4a", 0, 0.1982, 0], ["Ca", "4a", 0, 0.0252, 0.2863], ["Mg", "4a", 0, 0.4096, 0.1201], ["P", "4a", 0, 0.1576, 0.5283], ["P", "4a", 0, 0.4485, 0.4936]], "relaxed_in": "r²SCAN+rVV10", "starting_structure": "a guess, made by putting other elements into another crystal's structure, with its cell estimated from like compounds, by learned potentials and a fit to DFT's volumes"}, "ground_state": {"method": "r²SCAN+rVV10", "program": "dft", "energy_above_hull_meV_per_atom": 0, "magnetic_order": "none"}, "notes_on_the_results": {"notes": ["Where the asymmetry is near 1, Vzz's sign and axis say little.", "The remaining notes are on the crystal's structure and ground state.", "At its size, the gap in r²SCAN+rVV10 is typically 20 to 40% too narrow, by our tests, and can be under half the real one."]}, "run_times": {"this_property": ["r²SCAN+rVV10 single point with electric field gradients (10 atoms, 162 k-points): 34 s on 4 vCPUs (Intel Xeon)."]}}